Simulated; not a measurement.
{"formula": "SrCrO3", "space_group": "P4/mmm", "property": "electric field gradients and quadrupole couplings", "method": {"name": "r²SCAN+U (U = 1 eV on Cr)", "program": "dft", "known_error": "In our tests on 74 crystals, none a known magnet or with a U, 83 quadrupole couplings lay typically 10% from the measured ones, but small ones can be far off, and in four salts with nearly degenerate d orbitals Fe's Mössbauer splittings were mostly 1.6 to 3 times too large."}, "notes": ["The gradients are for atoms at rest. Vzz is the tensor's principal value of largest size. A coupling is the size of eQVzz/h, for the isotope's tabulated quadrupole moment Q (Stone, IAEA, INDC(NDS)-0833, 2021). A site's number counts its element's sites in the structure's order.", "The gradients are those of the magnetic state, whose order, uneven filling of the orbitals or slight distortion can give a site a gradient or an asymmetry that the structure's symmetry forbids. Where it makes a site's atoms differ, the largest is given. An NQR line leaves out the hyperfine field of that order, which would split it.", "The remaining notes are on the crystal's structure and ground state.", "r²SCAN+U can choose the wrong magnetic order, or give one to a crystal that really has none.", "With a U, an order of the d orbitals can distort a crystal far more than it really does."], "caution": "Some of these results are doubtful; see the notes after them.", "values": {"sites": {"Sr": {"Vzz_1e21_V_per_m2": 1.96, "asymmetry": 0.0, "isotope": "87Sr", "quadrupole_coupling_size_MHz": 14.5, "highest_NQR_line_MHz": 2.41}, "Cr": {"Vzz_1e21_V_per_m2": -3.24, "asymmetry": 0.0, "isotope": "53Cr", "quadrupole_coupling_size_MHz": 11.8, "highest_NQR_line_MHz": 5.88}, "O1": {"Vzz_1e21_V_per_m2": 8.36, "asymmetry": 0.0, "Vzz_axis": "along c (towards a neighbouring Cr)", "isotope": "17O", "quadrupole_coupling_size_MHz": 5.17, "highest_NQR_line_MHz": 1.55}, "O2": {"Vzz_1e21_V_per_m2": 5.9, "asymmetry": 0.44, "Vzz_axis": "at right angles to c (towards a neighbouring Cr)", "isotope": "17O", "quadrupole_coupling_size_MHz": 3.65, "highest_NQR_line_MHz": 1.06}}}, "structure": {"cell": {"a": 3.786, "c": 3.883}, "sites": [["Sr", "1a", 0, 0, 0], ["Cr", "1d", 0.5, 0.5, 0.5], ["O", "1c", 0.5, 0.5, 0], ["O", "2e", 0, 0.5, 0.5]], "relaxed_in": "r²SCAN+U (U = 1 eV on Cr)", "starting_structure": "a calculated one from the Materials Project"}, "ground_state": {"method": "r²SCAN+U", "program": "dft", "energy_above_hull_meV_per_atom": 46, "magnetic_order": "antiferromagnetic", "kind_of_order_is_decided_in_this_method": false}, "notes_on_the_results": {"notes": ["By Löwdin's projections, O1's p orbital along the axis of Vzz holds 1.53 electrons, and the two across it 1.72 each on average; O2's p orbital along the axis of Vzz holds 1.55 electrons, and the two across it 1.68 each on average. These counts move charge from anions to cations, so they compare only between sites with like neighbours, and to about 0.03 electron. So small an imbalance says little about the gradient.", "At Sr and Cr, a coarser mesh of k-points may change the gradient by up to a quarter, or by 0.04 × 10²¹ V/m² where it is small.", "The remaining notes are on the crystal's structure and ground state.", "The crystal's structure is within 0.1 Å of space group Pm-3m.", "The crystal's relaxation began in space group Pm-3m with 5 atoms in the primitive cell, and didn't keep that symmetry.", "Another structure of this formula, one built by analogy with a form of SrMoO₃, in space group P4/mmm, which starts out like the crystal and relaxes to a lower minimum, lies 14 meV per atom below the crystal.", "The Cr ions lie on a symmetry axis and, by a rough count from the net moment, may have their d level partly filled. Uniform strains that split it led to no clearly lower state, but no run started from a Jahn–Teller distortion that alternates from ion to ion. So r²SCAN+U could have missed a gap that needs such a distortion, or an order of the orbitals or charges.", "The electrons with a U may settle in several states, and this is the lowest that a search found in this cell.", "The crystal comes out as a metal with its U, which suits insulators: a U favours moments, and an order of charges or orbitals that would open a gap can be missed."]}, "run_times": {"this_property": ["r²SCAN+U single point with electric field gradients, 2 runs (10 atoms, spin-polarised): 9 s (1,690 k-points) and 18 s (3,388 k-points) on 16 vCPUs (AMD EPYC).", "r²SCAN+U single point (10 atoms, 810 k-points, spin-polarised): 43 s on 4 vCPUs (Intel Xeon).", "Together these used 10 vCPU-minutes."]}}